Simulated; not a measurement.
{"formula": "BaCuNiF7", "space_group": "C2", "property": "surface energy and band edges", "of": {"face": "(1 1 0)", "terminations": ["F, with F at 0.30 Å and F at 0.82 Å beneath it as cut", "F, with F at 0.43 Å and BaF at 1.10 Å beneath it as cut"]}, "method": {"name": "r²SCAN+U (U = 2.4 eV on Ni) on a slab, with HSE06 for the band edges that are marked so", "program": "dft"}, "notes": ["The cut breaks 16.1 Ba–F (2.62 to 2.95 Å), 2.7 Cu–F (1.93 Å) and 2.7 Ni–F (2.06 Å) bonds per nm², for the two new faces together.", "The slab's two sides differ, so its energy and stress are their means, and any pair of numbers is in the order of the terminations.", "With a U, the d or f electrons at a face may have several states, and no other was sought.", "The slab is bare and stoichiometric. A learned potential (PET-OMat) chose its cut and starting positions, from which r²SCAN+U relaxed it, with its middle held.", "The remaining notes are on the crystal's structure and ground state.", "r²SCAN+U can choose the wrong magnetic order, or give one to a crystal that really has none."], "caution": "Some of these results are doubtful; see the notes after them.", "structure": {"cell": {"a": 10.702, "b": 9.785, "c": 5.472, "beta": 117.38}, "sites": [["Ba", "2a", 0, 0, 0], ["Ba", "2b", 0, 0.3637, 0.5], ["Cu", "4c", 0.1863, 0.5707, 0.1291], ["Ni", "4c", 0.1894, 0.7933, 0.6322], ["F", "2a", 0, 0.4929, 0], ["F", "2b", 0, 0.8766, 0.5], ["F", "4c", 0.1243, 0.2244, 0.2594], ["F", "4c", 0.1261, 0.6337, 0.7671], ["F", "4c", 0.1312, 0.7286, 0.2496], ["F", "4c", 0.1352, 0.1375, 0.7649], ["F", "4c", 0.2443, 0.4722, 0.469], ["F", "4c", 0.2429, 0.4056, 0.0137]], "relaxed_in": "r²SCAN+U (U = 2.4 eV on Ni)", "starting_structure": "a guess, made by putting other elements into another crystal's structure, and relaxing or resizing it with learned potentials", "slab": {"atoms": 120, "thickness_A": 20.5, "surface_cell": {"a": 5.47, "b": 13.65, "gamma": 87.7}}}, "values": {"mean_surface_energy_J_per_m2": null, "ionisation_energy_eV": null, "electron_affinity_eV": null}, "ground_state": {"method": "r²SCAN+U", "program": "dft", "energy_above_hull_meV_per_atom": 0, "magnetic_order": "antiferromagnetic"}, "notes_on_the_results": {"notes": ["Those differ slightly, which adds to the error of any difference between the runs, and can by itself fail a check.", "The slab, or the cell that it's set against, may not have kept the crystal's state of spins and orbitals, since the slab has under a quarter of that cell's gap. So its figures are unreliable, and none is given as a value.", "The remaining notes are on the crystal's structure and ground state.", "The crystal has moments on Cu, which has no U, and in our tests on such compounds the gap in r²SCAN+U was typically a third of HSE06's."], "on_the_method": {"known_error": "None applies, since it gives no value."}}, "run_times": {"this_property": ["The learned potential PET-OMat, first guess at the structure, which DFT may not use (40 atoms): 11 s on 4 vCPUs (AMD EPYC).", "The learned potential PET-OMat, screening and relaxations of candidate slabs, 5 runs: from 13 s (at most 96 atoms) to 9.0 min (at most 200 atoms, 10 faces) on 16 vCPUs (AMD EPYC), summing to 17 min.", "r²SCAN+U single point, 17 runs (spin-polarised): from 61 s (40 atoms, 72 k-points) to 24 min (240 atoms, 6 k-points, cell with vacuum) on 16 vCPUs (AMD EPYC), summing to 2.3 h.", "r²SCAN+U single point, 7 runs (spin-polarised, cell with vacuum): from 12 min (160 atoms, 18 k-points) to 41 min (240 atoms, 18 k-points) on 32 vCPUs, summing to 2.8 h.", "r²SCAN+U relaxation in a fixed cell, 2 runs (6 k-points, spin-polarised, cell with vacuum): 1.7 h (120 atoms, 9 steps) and 4.4 h (160 atoms, 12 steps) on 32 vCPUs.", "r²SCAN+U relaxation in a fixed cell, 5 runs (spin-polarised, cell with vacuum): from 9.6 min (120 atoms, 21 k-points, 5 steps) to 22 min (200 atoms, 12 k-points, 6 steps) on 32 vCPUs (AMD EPYC), summing to 73 min.", "r²SCAN+U relaxation in a fixed cell, 2 runs (80 atoms, spin-polarised, cell with vacuum): 2.8 min (10 k-points, 6 steps) and 4.9 min (21 k-points, 5 steps) on 16 vCPUs (AMD EPYC).", "r²SCAN+U single point with band energies, 2 runs (spin-polarised, cell with vacuum): 35 min (200 atoms, 24 k-points, bands at 14 k-points) and 37 min (240 atoms, 18 k-points, bands at 9 k-points) on 32 vCPUs (AMD EPYC).", "r²SCAN+U single point with band energies, 3 runs (spin-polarised): from 22 s (40 atoms, 16 k-points, bands at 1 k-point) to 20 min (120 atoms, 40 k-points, bands at 22 k-points, cell with vacuum) on 16 vCPUs (AMD EPYC), summing to 21 min.", "HSE06 single point with band energies (40 atoms, 16 k-points, bands at 1 k-point, spin-polarised): 90 s on 32 vCPUs (AMD EPYC).", "HSE06 single point (120 atoms, 4 k-points, spin-polarised, cell with vacuum): 25 min on 16 vCPUs (AMD EPYC).", "HSE06 single point (80 atoms, 8 k-points, spin-polarised, cell with vacuum): 15 min on 32 vCPUs (AMD EPYC).", "r²SCAN+U relaxation in a fixed cell, with its SCF unconverged, 2 runs (160 atoms, 6 k-points, spin-polarised, cell with vacuum): 87 min to 2.7 h each on 32 vCPUs (Intel Xeon).", "r²SCAN+U relaxation in a fixed cell, out of memory (160 atoms, 6 k-points, spin-polarised, cell with vacuum): 23 s on 32 vCPUs (AMD EPYC).", "Together these used 561 vCPU-hours.", "These runs were for 6 cuts of its faces together."]}}